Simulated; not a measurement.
{"formula": "AuSn4", "space_group": "Ccce", "property": "dilute substitutional solute", "of": {"solute": "Ti"}, "method": {"name": "r²SCAN supercell, relaxed in a fixed cell and corrected for its strain", "program": "dft", "known_error": "In pure non-magnetic metals, plain r²SCAN missed 22 measured heats of solution by 0.13 eV on average and up to 0.5, 32 changes of volume by 0.6 Å³ and up to 3.8, with transition metals' the worst, and 18 bindings with a vacancy by 0.07 eV and up to 0.2, and all three heats at saturation were 0.3 to 0.7 eV too high; no compound was checked."}, "notes": ["One atom of Ti took the place of one of Sn or Au in a supercell of 60 atoms that repeats every 11.9 Å, and the atoms were relaxed in the fixed cell. Each of two unlike sites was calculated.", "The values leave out spin–orbit coupling.", "The remaining notes are on the crystal's structure and ground state.", "r²SCAN puts grey tin, the reference for Sn, about 0.1 eV per atom too far below white tin, the metal (against the real difference in Mehl et al., arXiv:2010.07168). So a metal's formation energy can be about 0.1 eV too high for each Sn atom, as our fit to measured intermetallics also finds, with a wide scatter. That changes its energy above the hull only where elemental Sn is a competing phase."], "values": {"replaces": "Sn", "heat_of_solution_from_its_element_eV": -0.07, "chemical_potential_of_the_replaced_atom_for_that_heat_from_its_element_eV": 0.0, "heat_of_solution_at_saturation_eV": 0.81, "change_of_volume_Å3_per_solute_atom": -10.2, "solute_moment_μB": 1.0}, "structure": {"origin_choice": 2, "cell": {"a": 6.577, "b": 11.854, "c": 6.538}, "sites": [["Au", "4a", 0, 0.25, 0.25], ["Sn", "16i", 0.1647, 0.1194, 0.5852]], "relaxed_in": "r²SCAN", "starting_structure": "a calculated one from the Materials Project"}, "ground_state": {"method": "r²SCAN", "program": "dft", "energy_above_hull_meV_per_atom": 85, "magnetic_order": "none"}, "notes_on_the_results": {"notes": ["Its heat of solution on Sn is −0.07 eV, counted from ω-Ti (space group P6/mmm, lower in r²SCAN than its usual form), so dissolving it gives off heat. By these energies the host lies above a mixture of other phases, and so can't grow in equilibrium. The conditions that those would set stand in for its growth, with a chemical potential, counted from the element at 0 K, of 0.00 eV for Sn. The heat would be 0.01 eV on Au. At saturation the heat on Sn is 0.81 eV, with chemical potentials, counted from the elements at 0 K, of −0.88 eV for Ti and 0.00 eV for Sn, in equilibrium with elemental Sn, solid Au₂Sn₃ from our own calculations and solid TiAu₂ from the Materials Project. That heat depends on how stable solid Au₂Sn₃ really is, for which only a predicted structure was used. The higher the heat at saturation, the less dissolves. The host lies 85 meV per atom above its competing phases of other formulas, and is taken as level with them for the chemical potentials, which is a convention: setting them by the host and some of those phases could move a heat by many times that much.", "With the Ti on Sn, relaxing moves the nearest atoms: 2 Au by 0.16 Å outwards on average; 6 Sn by 0.08 to 0.38 Å inwards. The Ti ends 0.48 Å off the site, and as nearest neighbours has 2 Au at 2.79 to 2.84 Å and 8 Sn at 2.98 to 3.49 Å. By the cell's stress and the host's bulk modulus, each atom of Ti would shrink the crystal by 10.2 Å³, or 40% of a mean atom's volume. The Ti has a moment of 0.97 μB. A real solute's may fluctuate or be screened, which this calculation can't show, and its size and heat depend on it. The cell has a net moment of 1.18 μB, along the solute's.", "On Au the Ti would change the volume by −3.0 Å³, has next to no moment, and has 8 Sn at 2.86 Å.", "No site between the atoms was calculated. Each cell was relaxed again after the Ti had been pushed 0.3 Å off its place, so that no symmetry could hold it. That gained no more than 0.02 eV. A lower form may still have been missed. Zero-point motion and the entropy of vibrations are left out."]}, "run_times": {"this_property": ["Choice of a supercell: 2 s on 16 vCPUs (AMD EPYC).", "r²SCAN single point, 6 runs: from 15 s (10 atoms, 750 k-points) to 4.1 min (60 atoms, 16 k-points, spin-polarised) on 16 vCPUs (AMD EPYC), summing to 12 min.", "r²SCAN single point (60 atoms, 5×5×5 k-mesh, spin-polarised): 10 min on 32 vCPUs (Intel Xeon).", "r²SCAN relaxation in a fixed cell, 7 runs (60 atoms, 16 k-points): from 68 s (4 steps) to 7.8 min (spin-polarised, 6 steps) on 16 vCPUs (AMD EPYC), summing to 26 min.", "Together these used 16 vCPU-hours.", "Its runs, timed or not, include those on the perfect crystal, but not any shared ones behind its elements' energies and its competing phases."]}}